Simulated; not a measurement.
{"series": "Zn between the atoms in β-Si3N4, at each charge, as a scatterer of heat", "what_changes": "the charge", "about": "These values are gathered from the members' own records, and the series may have further members that aren't given here. A pair of members is compared in the methods that have both. The methods disagree on it if two put it in opposite orders, each by more than any stated margin, and it's otherwise too close to tell if one is within that margin. Signs are counted likewise. A percentage is null where the mean size is within the margin. Agreement between methods doesn't show that they're right.", "quantities": [{"quantity": "the thermal resistivity that 1e20 defects per cm³ add at 300 K, in m K/kW", "methods_and_checks": ["Each value is from VASP's force constants in that method, our T-matrix for one defect, and phono3py's Boltzmann equation, with our own sum over the three lowest branches. HSE06 and PBEsol take part of their force constants from r²SCAN, so the three aren't independent. Scattering by free carriers is left out, and for dopants that give them the measured added resistivity is typically four times r²SCAN's. For other impurities r²SCAN's is typically off by a factor of 1.6, either way. Both missed our pass mark of 1.5. Defects nearly always lower the conductivity, so the tally of signs says little here."], "members": [{"member": "a charge of +2", "note": "It's rough in every method, for a reason that its own record gives. Our conductivity of pure β-Si3N4 is 1.5 to 2 times the measured one.", "r²SCAN": 2.78, "HSE06": 2.88, "PBEsol": 3.36}, {"member": "a charge of 0", "note": "It's rough in every method, for a reason that its own record gives. Our conductivity of pure β-Si3N4 is 1.5 to 2 times the measured one.", "r²SCAN": 3.6, "HSE06": 3.62, "PBEsol": 4.28}], "agreement": {"all methods": {"on_each_member's_sign": {"agree": 2, "disagree": 0}, "on_each_pair's_order": {"agree": 1, "disagree": 0}}, "HSE06 against r²SCAN": {"on_each_member's_sign": {"agree": 2, "disagree": 0}, "on_each_pair's_order": {"agree": 1, "disagree": 0}, "mean_difference": 0.06, "mean_absolute_difference_as_percent_of_the_mean_size": 1.9, "mean_absolute_difference_in_changes_between_members_as_percent_of_their_mean_size": 9.8}, "PBEsol against r²SCAN": {"on_each_member's_sign": {"agree": 2, "disagree": 0}, "on_each_pair's_order": {"agree": 1, "disagree": 0}, "mean_difference": 0.63, "mean_absolute_difference_as_percent_of_the_mean_size": 19.7, "mean_absolute_difference_in_changes_between_members_as_percent_of_their_mean_size": 12.2}}}, {"quantity": "the fall in the conductivity, as a mean over directions, at 300 K with 1e20 defects per cm³, in per cent", "methods_and_checks": ["Each value is from VASP's force constants in that method, our T-matrix for one defect, and phono3py's Boltzmann equation, with our own sum over the three lowest branches. HSE06 and PBEsol take part of their force constants from r²SCAN, so the three aren't independent. Scattering by free carriers is left out, and for dopants that give them the measured added resistivity is typically four times r²SCAN's. For other impurities r²SCAN's is typically off by a factor of 1.6, either way. Both missed our pass mark of 1.5. Defects nearly always lower the conductivity, so the tally of signs says little here."], "members": [{"member": "a charge of +2", "note": "It's rough in every method, for a reason that its own record gives. Our conductivity of pure β-Si3N4 is 1.5 to 2 times the measured one.", "r²SCAN": 36.6, "HSE06": 37.4, "PBEsol": 35.6}, {"member": "a charge of 0", "note": "It's rough in every method, for a reason that its own record gives. Our conductivity of pure β-Si3N4 is 1.5 to 2 times the measured one.", "r²SCAN": 42.8, "HSE06": 42.8, "PBEsol": 41.3}], "agreement": {"margin": 1.0, "all methods": {"on_each_member's_sign": {"agree": 2, "disagree": 0}, "on_each_pair's_order": {"agree": 1, "disagree": 0}}, "HSE06 against r²SCAN": {"on_each_member's_sign": {"agree": 2, "disagree": 0}, "on_each_pair's_order": {"agree": 1, "disagree": 0}, "mean_difference": 0.4, "mean_absolute_difference_as_percent_of_the_mean_size": 1.0, "mean_absolute_difference_in_changes_between_members_as_percent_of_their_mean_size": 12.9}, "PBEsol against r²SCAN": {"on_each_member's_sign": {"agree": 2, "disagree": 0}, "on_each_pair's_order": {"agree": 1, "disagree": 0}, "mean_difference": -1.25, "mean_absolute_difference_as_percent_of_the_mean_size": 3.1, "mean_absolute_difference_in_changes_between_members_as_percent_of_their_mean_size": 8.1}}}]}